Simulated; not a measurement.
{"material": "amorphous Zn₄₂Ga₃₀Sn₂₈ oxide", "nominal_atomic_percent": {"Ga": 12.35, "O": 58.85, "Sn": 11.52, "Zn": 17.28}, "how_its_cells_were_made": "The learned potential PET-MAD-S 1.6 cooled 6 melts of about 98 atoms (starting temperature 3200 to 3700 K) at 70 to 81 K/ps, with its pressure corrected to DFT's, to 45% of their starting temperature, and then to 300 K in a few ps. VASP, in r²SCAN+rVV10 without spin, then relaxed each glass's atoms and volume at 0 K. Springs kept the hot anions from pairing. So fast a quench leaves more disorder than a real glass has, and the composition may really crystallise or unmix.", "cell": "Number 3 of 5. One cell's values scatter about the glass's.", "atoms_in_the_cell": {"Ga": 12, "O": 57, "Sn": 11, "Zn": 17}, "structure": {"method": "A learned potential's quench, last relaxed in r²SCAN+rVV10 by our DFT code.", "cubic_cell_side_angstrom": 10.578, "positions_angstrom": {"Ga": [[5.59, 10.23, 9.86], [7.45, 2.5, 4.18], [9.17, 7.51, 3.88], [0.03, 0.39, 8.04], [3.06, 4.6, 8.3], [2.74, 1.3, 8.63], [9.17, 9.56, 0.19], [3.97, 0.08, 2.56], [2.94, 0.66, 5.27], [9.54, 4.5, 4.92], [1.97, 2.9, 3.16], [6.14, 10.12, 4.76]], "O": [[10.53, 4.24, 6.48], [9.97, 6.09, 0.27], [1.03, 3.24, 1.57], [8.71, 2.47, 7.7], [7.05, 5.55, 0.12], [2.07, 9.63, 5.19], [0.95, 2.08, 7.9], [7.43, 7.05, 7.82], [5.0, 7.16, 1.42], [3.48, 2.96, 9.13], [1.22, 7.21, 5.5], [7.38, 10.07, 3.32], [3.12, 4.29, 3.53], [10.11, 9.1, 4.09], [0.43, 8.78, 0.3], [7.74, 4.08, 5.01], [6.66, 2.38, 2.57], [7.42, 7.15, 3.39], [3.39, 1.86, 2.18], [0.06, 6.99, 2.85], [2.75, 7.96, 9.95], [3.79, 0.08, 9.73], [9.2, 5.44, 8.45], [0.74, 7.35, 8.1], [2.95, 6.99, 3.63], [9.48, 3.02, 10.21], [0.53, 4.46, 3.91], [5.13, 8.82, 3.76], [4.49, 0.6, 4.29], [1.71, 1.89, 4.67], [1.94, 5.95, 1.21], [1.38, 4.88, 9.15], [9.1, 6.33, 5.29], [3.8, 8.26, 6.78], [7.94, 8.2, 0.93], [1.65, 1.13, 10.43], [7.32, 0.09, 10.57], [4.51, 5.7, 8.83], [6.75, 1.28, 5.49], [5.63, 8.47, 9.26], [6.31, 0.72, 8.41], [8.99, 8.55, 9.17], [6.51, 9.18, 6.34], [2.41, 9.62, 2.22], [8.82, 4.57, 2.32], [1.64, 10.08, 8.19], [9.61, 0.49, 9.54], [9.19, 1.86, 4.36], [9.52, 10.24, 6.77], [3.55, 1.22, 6.9], [6.7, 2.89, 10.29], [5.6, 5.06, 3.13], [2.8, 4.45, 6.51], [9.43, 0.39, 1.57], [5.34, 6.34, 5.89], [4.22, 4.23, 0.91], [5.27, 10.08, 1.35]], "Sn": [[5.59, 7.59, 7.42], [0.17, 5.15, 1.97], [1.87, 8.49, 6.94], [10.23, 3.76, 8.46], [8.26, 6.77, 9.7], [1.07, 6.83, 10.05], [6.38, 8.51, 2.2], [7.88, 1.62, 9.31], [3.79, 5.73, 2.23], [2.16, 9.76, 0.1], [1.39, 8.34, 3.67]], "Zn": [[8.7, 1.29, 6.16], [7.27, 0.78, 1.76], [4.51, 7.18, 10.16], [4.27, 7.57, 4.9], [8.07, 3.82, 0.72], [5.43, 1.3, 6.89], [4.92, 3.18, 2.52], [10.08, 6.37, 6.94], [1.51, 3.04, 6.2], [2.14, 5.46, 4.98], [6.68, 5.66, 4.8], [8.18, 8.98, 7.44], [7.12, 5.67, 2.09], [5.49, 4.36, 9.97], [10.54, 1.7, 0.67], [2.79, 2.87, 0.43], [9.4, 0.16, 3.49]]}}, "density": {"method": "The volume that VASP's r²SCAN+rVV10 gave after the learned potential's quench.", "known_error": "It was 4% from the measured density (root mean square) in 45 oxide glasses and dense films.", "g_per_cm3": 5.84}, "thermal_conductivity": {"method": "Calculated by the harmonic theory of Allen and Feldman, in r²SCAN+rVV10 without spin, by our plane-wave PAW DFT code. That relaxed the cell's atoms again at its volume, to 0.003 eV/Å, and found its force constants by perturbation theory, at 500 eV and Γ. They were interpolated to 4×4×4 wavevectors, with the long-ranged forces of the Born charges. A mode's diffusivity sums its couplings to the others by the heat flux, and we gave that sum's delta function a Gaussian's standard deviation of 1.1 meV, which is four spacings of the lower half of the modes. The modes have Bose–Einstein statistics, and the structure is frozen at every temperature. Anharmonicity, the long free paths of sound waves, any electrons' heat and a film's interfaces are left out.", "known_error": "It usually reads low, and it failed its check on films. For about 55 bulk oxide glasses at room temperature, it gave a median 0.8 of the measured value, and 0.65 to 1.1 for eight in ten. About a quarter of those were measured as diffusivities, which we multiplied by our own heat capacities. For 19 oxide and nitride films the median was 0.8 too, but that range was 0.5 to 1.6, and it predicted the changes between one laboratory's films no better than assuming none. In–Zn and In–Ga–Zn oxides read 0.45 to 0.75, and no oxide of Hf or Zr could be checked. Other temperatures are nearly unchecked, and the cold values can be much lower still, as Si₃N₄'s was at 100 K.", "at_300_k_w_per_m_k": 0.808, "along_x_y_and_z_at_300_k_w_per_m_k": [0.797, 0.794, 0.834], "by_temperature_w_per_m_k": {"100 K": 0.44, "150 K": 0.589, "200 K": 0.69, "250 K": 0.76, "300 K": 0.808, "400 K": 0.867, "500 K": 0.899, "600 K": 0.919}}, "dielectric_response": {"method": "Perturbation theory in r²SCAN+rVV10 by our DFT code, on a shifted 2×2×2 mesh, with the ions' part from the harmonic modes at Γ. One soft mode can dominate that part in a cell.", "known_error": "These weren't themselves checked against measurements. In 356 oxide cells both constants were a median 2% above those of a method in VASP, whose static constant erred by about 25% against measured oxides. That one was 1.6 to 1.8 times too high for five of nine films with much La or Zr, and only 0.4 to 0.6 of the four highest measured constants, those of Nb₂O₅, SrTa₂O₆, LaLuO₃ and a bismuth borate.", "electronic_dielectric_constant": 4.01, "static_dielectric_constant": 13.0, "mean_born_charges_e": {"Ga": 2.97, "O": -2.03, "Sn": 4.01, "Zn": 2.13}}, "notes_on_the_results": {"remarks": ["One melt gave no relaxation. The relaxation stalled."]}, "run_times": ["r²SCAN+rVV10 relaxation, perturbation theory with a field and Allen–Feldman sums in our DFT code (97 atoms): 518 s on 16 vCPUs (AMD EPYC)."]}